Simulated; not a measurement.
{"formula": "Th8Al4H11", "space_group": "P-42m", "property": "orbital make-up of the electronic states", "method": {"name": "r²SCAN, with Löwdin's projections of the states", "program": "our DFT code", "known_error": "In our tests on 61 crystals, our DFT code and VASP agreed within 0.05 eV on a centre and 1 point on a share nine times in ten, but another choice of orbitals often changes a share by 10 to 60% of itself, and typically moves a centre by 0.1 eV, or by 0.3 for an early metal's d and 0.7 for a metal's p."}, "notes": ["Our DFT code projects the states on free atoms' orbitals, made orthogonal by Löwdin's method, and our own script averages over energy, so counts and shares are approximate.", "A shell's centre is the mean energy of the middle 80% of its filled states, over all its element's atoms, and its marks are the means around their 10% and 90% points. Its count includes its share of the bonds, so a formally empty shell has one too.", "Energies are from the Fermi level, and states are counted down to −12 eV, or −17 for Th 6d and Al 3p. A shell may have gaps between its marks, so its centre is a mean and needn't be a level. Weight in a distant band can pull a mark far out, and the centre too.", "Densities of states are of both spins, and are converged to about 5%, except beside narrow peaks and in dips. Those at the Fermi level are averaged over about 0.1 eV, so beside a steep edge they take in its tail.", "The rest of the states lies in shells that aren't named, such as most elements' outer s, or in no orbital, as between the atoms. Most metals' empty p shells aren't projected on, so their neighbours' counts and shares take in part of that weight.", "The d shell of Th is wide enough to take in part of the neighbours' states, so its weight in the filled states and at the Fermi level can be too high.", "The f shell of Th is empty in the free atom, so its count is mixed in from other states, and its weight in the filled states and at the Fermi level depends much on the projection.", "These states are calculated without spin–orbit coupling, which would split Th 5f and Th 6d."], "values": {"filled_shells": {"Th 6d": {"electrons_per_atom": 2.7, "centre_eV": -2.8, "lower_mark_eV": -5.9, "upper_mark_eV": -0.5}, "Th 5f": {"electrons_per_atom": 0.5, "centre_eV": -2.01, "lower_mark_eV": -5.1, "upper_mark_eV": -0.3}, "Al 3p": {"electrons_per_atom": 2.1, "centre_eV": -1.62, "lower_mark_eV": -4.5, "upper_mark_eV": -0.6}, "H 1s": {"electrons_per_atom": 1.0, "centre_eV": -5.17, "lower_mark_eV": -6.8, "upper_mark_eV": -3.4}}, "states_at_the_fermi_level_per_eV_per_atom": 0.27, "mean_states_per_eV_per_atom_in_ranges_from_the_fermi_level": {"−1.5 to 0 eV": 0.49, "−0.3 to 0 eV": 0.33, "0 to 0.3 eV": 0.47, "0 to 1.5 eV": 0.73}, "shares_at_the_fermi_level_percent": {"Th 6d": 56, "Th 5f": 24, "Al 3p": 11, "H 1s": 2, "the rest": 7}, "states_at_the_fermi_level_per_eV_per_atom_of_its_element": {"Th 6d": 0.43, "Th 5f": 0.18, "Al 3p": 0.17, "H 1s": 0.009}}, "structure": {"cell": {"a": 7.702, "c": 19.007}, "sites": [["Th", "4n", 0.1609, 0.1609, 0.416], ["Th", "4n", 0.1681, 0.1681, 0.0832], ["Th", "4n", 0.1634, 0.1634, 0.7513], ["Th", "4n", 0.3336, 0.3336, 0.5836], ["Th", "4n", 0.3369, 0.3369, 0.2526], ["Th", "4n", 0.3397, 0.3397, 0.9156], ["Al", "2e", 0.5, 0, 0], ["Al", "2f", 0.5, 0, 0.5], ["Al", "4m", 0, 0.5, 0.1681], ["Al", "4m", 0, 0.5, 0.3324], ["H", "1a", 0, 0, 0], ["H", "4n", 0.1293, 0.1293, 0.6339], ["H", "4n", 0.1284, 0.1284, 0.2909], ["H", "4n", 0.127, 0.127, 0.8783], ["H", "4n", 0.1289, 0.1289, 0.5337], ["H", "4n", 0.3715, 0.3715, 0.0337], ["H", "4n", 0.372, 0.372, 0.7907], ["H", "4n", 0.3683, 0.3683, 0.1349], ["H", "4n", 0.3717, 0.3717, 0.3792]], "relaxed_in": "r²SCAN", "starting_structure": "a measured one, of the deuterated compound, from the Crystallography Open Database"}, "ground_state": {"method": "r²SCAN", "program": "our DFT code", "energy_above_hull_meV_per_atom": 43, "magnetic_order": "none"}, "notes_on_the_results": {"notes": ["Within 1.5 eV of the Fermi level the density of states, per eV and atom and averaged over about 0.1 eV, is highest (1.19) at the upper end of that range. Within 1.5 eV of the Fermi level it is lowest (0.26) at −0.05 eV."]}, "run_times": {"this_property": ["Our DFT code, r²SCAN single point with density of states (69 atoms, 75 k-points, 324-point k-mesh for the density of states): 9.6 min on 16 vCPUs (AMD EPYC)."]}}